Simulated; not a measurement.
{"formula": "FeS2", "space_group": "Pa-3", "property": "relaxed structure and ground state", "method": {"name": "PBE0", "program": "dft", "in_general": "The crystal is relaxed with density functional theory in a plane-wave PAW code, using PBE0, a hybrid functional with a quarter of exact exchange, with spin. DFT starts from a learned potential's guess (PET-MAD or PET-OMat) where that lies near the starting structure, and from the starting structure too where the guess goes far. A few collinear magnetic orders are tried wherever a moment survives, and the relaxation keeps the starting symmetry unless such an order lowers it. All this is at 0 K, for perfectly ordered crystals, without zero-point energy, spin–orbit coupling, a Hubbard U or long-range dispersion forces. Here r²SCAN relaxes each crystal first and searches its magnetic orders. PBE0 then relaxes it again on a coarser k-mesh, and its energy is corrected to the usual mesh by the change that r²SCAN shows between the two. In HSE06, where we tested it, that leaves an error of about 2 meV per atom in an insulator, and up to 20 in a metal. Where both functionals give a crystal no moments and a gap of over 0.15 eV, and r²SCAN shows that the coarser mesh displaces its structure, that is corrected in the same way.", "caveats": ["Here k is in the reciprocal axes of the conventional cell. PBE0 is meant for wide gaps. In our tests, those that it put under 5 eV were 0.5 eV too wide on average, though ZnO's and AgCl's were a little too narrow.", "If this gap lies between the filled and the empty d levels of Fe, a hybrid may overstate it, since in pyrite HSE06 sets such levels over 1 eV farther apart than GW does (Zhang and Jiang, 2021, Front. Chem. 9, 747972)."]}, "structure": {"cell": {"a": 5.424}, "sites": [["Fe", "4a", 0, 0, 0], ["S", "8c", 0.3887, 0.3887, 0.3887]], "relaxed_in": "PBE0", "starting_structure": "a measured one from the Crystallography Open Database", "before_relaxation": {"space_group": "Pa-3", "cell": {"a": 5.418}, "sites": [["Fe", "4a", 0, 0, 0], ["S", "8c", 0.3848, 0.3848, 0.3848]]}}, "values": {"volume_Å3_per_atom": 13.3, "density_g_per_cm3": 4.99, "formation_energy_eV_per_atom": -0.445, "band_gap_eV": 3.47, "least_direct_gap_eV": 3.5, "magnetic_order": "none"}, "measured": ["Measured at 295 K: a = 5.418 Å (Zuñiga-Puelles et al., Dalton Transactions, 2019; COD 7700358). The relaxed volume is 0.3% larger. In the measured cell, the relaxed fractional coordinates put every atom within 0.04 Å of its measured place. One S atom's nearest S in the measured crystal lies at 2.16 Å, and in the relaxed one those two lie 2.09 Å apart. Either the calculation or the measurement may be at fault, since published coordinates are often much less sure than the cell."], "notes_on_the_results": {"notes": ["Relaxed FeS₂: space group Pa-3, 12 atoms in the primitive cell, 13.30 Å³ per atom, 4.99 g/cm³", "Neighbours: Fe has 6 S at 2.27 Å [FeS₆ octahedron, angles 86 to 94°]. S has 1 S at 2.09 Å and 3 Fe at 2.27 Å. The shortest Fe–Fe distance is 3.84 Å.", "Formation energy: −0.445 eV per atom, from ferromagnetic bcc Fe (space group Im-3m) and orthorhombic S₈ (space group Fddd).", "Magnetism: no moments. No lower state with moments came from a search in r²SCAN, or from a start with high spins in PBE0.", "r²SCAN had relaxed the crystal to 13.14 Å³ per atom.", "Band gap (PBE0): 3.47 eV, indirect, from a point near k = (0.4, 0.4, 0) to Γ. The least direct gap is 3.50 eV, at Γ. If this gap lies between the filled and the empty d levels of Fe, a hybrid may overstate it, since in pyrite HSE06 sets such levels over 1 eV farther apart than GW does (Zhang and Jiang, 2021, Front. Chem. 9, 747972). On this structure r²SCAN's gap is 1.32 eV, from a point near k = (0.44, 0, 0) to Γ, and its least direct gap is 1.37 eV. Here k is in the reciprocal axes of the conventional cell. PBE0 is meant for wide gaps. In our tests, those that it put under 5 eV were 0.5 eV too wide on average, though ZnO's and AgCl's were a little too narrow."]}, "run_times": {"this_calculation": ["r²SCAN single point, 9 runs (12 atoms): from 2 s (5×5×5 k-mesh, light settings) to 46 s (5×5×5 k-mesh, spin-polarised, light settings) on 4 vCPUs (Intel Xeon), summing to 2.6 min.", "r²SCAN single point, 4 runs (spin-polarised, light settings): from 22 s (12 atoms, 250 k-points) to 2.0 min (24 atoms, 5×5×5 k-mesh) on 16 vCPUs (Intel Xeon), summing to 3.2 min.", "r²SCAN relaxation (12 atoms, 128 k-points, 5 steps): 16 s on 4 vCPUs (Intel Xeon).", "r²SCAN relaxation, 2 runs (24 atoms, 5×5×5 k-mesh, spin-polarised, 8 steps): 1.7 to 2.0 min each on 16 vCPUs (Intel Xeon).", "PBE0 single point, 4 runs (12 atoms, 54 k-points): from 14 s to 45 s (spin-polarised) on 16 vCPUs (Intel Xeon), summing to 2.2 min.", "PBEsol+U single point, 6 runs (12 atoms, 3×3×3 k-mesh, spin-polarised): 5 to 31 s each on 4 vCPUs (Intel Xeon), summing to 79 s.", "PBEsol+U search for the lowest filling of the orbitals (12 atoms, 3×3×3 k-mesh, spin-polarised, light settings): 23 s on 4 vCPUs (Intel Xeon).", "PBE0 relaxation (12 atoms, 54 k-points, 5 steps): 2.4 min on 16 vCPUs (Intel Xeon).", "r²SCAN single point with band energies, 3 runs (12 atoms, 54 k-points): from 6 s (bands at 7 k-points) to 12 s (bands at 35 k-points) on 4 vCPUs (Intel Xeon), summing to 27 s.", "PBE0 single point with band energies (12 atoms, 5×5×5 k-mesh, bands at 2 k-points): 37 s on 16 vCPUs (Intel Xeon).", "Together these used 3.6 vCPU-hours."]}}